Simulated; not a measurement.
{"step": "CHCHCHCCH* + O* → CHCCHCHC* + OH*", "face": "Ru(10-11)", "about": "Part of a network of reactions for the thermal atomic layer deposition of Ru on itself. The slab was cut from the crystal at rev-vdW-DF2's lattice (a = 2.711, c = 4.276 Å), and is 6.5 Å thick, with its lowest 50% of atoms held. In rev-vdW-DF2 its surface energy is 10% above that of the lowest face that was tried, (0001). In rev-vdW-DF2's tests of this slab with Cl, CO and an adatom, a finer k-mesh than the energies' moved an energy of adsorption by up to 0.02 eV (1.0%), a wider cell (where the site was the same) by 0.008 eV (0.4%), and more held layers by 0.09 eV (4.8%), where the percentages are of those energies' mean size.", "method": "Plane-wave PAW DFT in our DFT code. rev-vdW-DF2 made the structures and vibrations, from starts that learned potentials proposed, and r²SCAN+rVV10, optB88-vdW and RPBE are single points on those structures. optB88-vdW is close kin to rev-vdW-DF2, so their agreement shows little, and RPBE has no dispersion, so it binds large fragments too weakly. A star marks what is adsorbed. Each fragment is alone in its cell on a clean face, where a film that grows is crowded and rough. Energies are electronic, with no zero-point energy unless they say so. The slab is Ru56, with its lowest 28 atoms held, in a cell of 0.93 nm² by 22.5 Å, with a dipole correction. Its k-mesh is 2×2 shifted for structures and 3×3 for energies, which are extrapolated from a Gaussian smearing of 0.2 eV. Each energy had a search for lower electronic states. rev-vdW-DF2's also tested for a magnet, and the other methods have spin only where it found one. Wavenumbers are with the slab held still, so by the reduced mass the stretch of a bond to one of its atoms is too low, by up to about half where that atom is much the lighter. Reactants and products are each at their lowest found, and apart, from runs that aren't among those timed here. Atoms count as bonded within 1.22 times the sum of their covalent radii plus 0.1 Å, and hollows of different stacking aren't told apart.", "search": "The learned potential PET-MAD began 18 scans and 40 guesses with the bonds half made, and refined the lowest, which it also tried at 24 other places. Another learned potential climbed from 32 copies of the lowest tops. DFT tried 4 of the lowest paths, and a lower one may exist. Moves between sites and conformers are taken to be faster than the step. One calculator jumped between all these structures, which is the likely cause of any warning on its trajectory's energy.", "known_errors": ["Against 15 barriers of small molecules on Ru, Rh, Ir and NiAl, derived from measurements (three are those of functionals that match molecular beams, one of them RPBE), the mean absolute error was 0.41 eV (46% of the mean size) in rev-vdW-DF2, 0.50 (55%) in r²SCAN+rVV10, 0.35 (39%) in optB88-vdW and 0.16 (18%) in RPBE. On average rev-vdW-DF2 put the 7 from the gas 0.56 eV (77%) too low, the 5 splittings on the surface 0.29 eV (31%) too low and the 3 recombinations 0.28 eV (22%) too high. In rev-vdW-DF2, 29 differences between them of over 0.2 eV (0.87 on average) were 58% off, and 86% had the right sign. So rev-vdW-DF2 missed our pass mark (0.2 eV and 25%, with differences under 50% off and 85% right in sign). RPBE met it. Trends between faces are barely tested. No measured case had a halogen, a precursor or a large ligand, or was on Mo or a silicide.", "A random 162 steps were searched again on PET-MAD alone, about three times as hard and from another seed. In rev-vdW-DF2 its top was over 0.1 eV lower (about 14% of a typical barrier) in 24, and that much higher in 11. Only 10 of the lower ones were converged saddles that lead to the products, and those were at most 0.5 eV lower.", "As a test of the program alone, VASP made r²SCAN+rVV10 single points on the same structures for 1099 steps of smaller fragments without spin. Its barriers differed from our DFT code's by a mean 0.004 eV (0.6% of their mean size), and by at most 0.03."], "outcome": "The top is a saddle that was converged on DFT's forces, with a negative curvature along its mode. DFT relaxations from its two sides gave the structures before and after it. Those could stop at 0.05 eV/Å, so either may be a shelf and no true minimum.", "top_above_the_reactants_eV": {"rev-vdW-DF2": 1.17, "r²SCAN+rVV10": 1.25, "optB88-vdW": 1.17, "RPBE": 1.26, "range": "0.09 eV, 7% of their mean size (0.08 eV without RPBE)"}, "reaction_energy_eV": {"rev-vdW-DF2": 0.19, "r²SCAN+rVV10": 0.14, "optB88-vdW": 0.2, "RPBE": 0.19, "range": "0.06 eV, 33% of their mean size (0.06 eV without RPBE)", "signs": "agree"}, "rates": {"about": "By transition-state theory, at kT/h over the highest in free energy of the top and the two sides, with no tunnelling, diffusion or count of equivalent paths. Where two fragments meet, a constant is per site, and is to be multiplied by both coverages. The adsorbate's atoms vibrate harmonically on a rigid slab, with imaginary modes and those under 50 cm⁻¹ raised to that, which understates the entropy of what is loosely bound.", "°C": [200, 300, 400], "forward": {"rev-vdW-DF2_zero_point_change_to_the_top_eV": -0.11, "rev-vdW-DF2_prefactor_over_the_top_at_300_°C_per_s": "8.1e+12", "log10_rate_constant_per_s": {"rev-vdW-DF2": [1.6, 3.6, 5.0], "r²SCAN+rVV10": [0.7, 2.9, 4.4], "optB88-vdW": [1.6, 3.6, 5.0], "RPBE": [0.6, 2.8, 4.4], "range": [1.0, 0.8, 0.6], "range_without_RPBE": [0.9, 0.7, 0.6]}}, "backward": {"rev-vdW-DF2_zero_point_change_to_the_top_eV": -0.13, "rev-vdW-DF2_prefactor_over_the_top_at_300_°C_per_s": "3.4e+12", "log10_rate_constant_per_s": {"rev-vdW-DF2": [3.5, 5.1, 6.2], "r²SCAN+rVV10": [2.1, 4.0, 5.2], "optB88-vdW": [3.5, 5.1, 6.2], "RPBE": [2.6, 4.3, 5.5], "range": [1.4, 1.1, 1.0], "range_without_RPBE": [1.4, 1.1, 1.0]}}}, "in_rev-vdW-DF2": {"apart": {"CHCHCHCCH*": "C to 2 Ru (×2); C to 1 Ru (×2); C to 3 Ru", "O*": "O to 3 Ru", "CHCCHCHC*": "C to 4 Ru; C to 1 Ru (×2); C to 2 Ru (×2)", "OH*": "O to 3 Ru"}, "along_the_path": {"before": {"eV_against_the_top_on_the_structures_mesh": -0.7, "parting_C8–H9_Å": 1.14, "forming_H9–O10_Å": 2.6, "bonded": "C to 2 Ru (×2); C to 1 Ru (×2); C to 3 Ru; O to 2 Ru"}, "top": {"eV_against_the_top_on_the_structures_mesh": 0.0, "parting_C8–H9_Å": 1.39, "forming_H9–O10_Å": 1.35, "bonded": "C to 2 Ru (×2); C to 1 Ru (×2); C to 3 Ru; O to 2 Ru"}, "after": {"eV_against_the_top_on_the_structures_mesh": -0.64, "parting_C8–H9_Å": 2.25, "forming_H9–O10_Å": 0.98, "bonded": "C to 2 Ru (×2); C to 1 Ru (×2); C to 3 Ru; O to 2 Ru"}}, "at_the_top": {"bonds_to_the_slab_Å": {"C1–Ru(s)": [2.12, 2.17], "C3–Ru(s)": [2.06, 2.11], "C4–Ru(s)": [2.27], "C6–Ru(s)": [2.33], "C8–Ru(s)": [2.1, 2.12, 2.12], "O10–Ru(s)": [1.98, 1.98]}, "own_bonds_Å": {"C1–C3": 1.42, "C3–C4": 1.43, "C4–C6": 1.46, "C6–C8": 1.43, "C8–H9": 1.39}, "bader_charge_e": -1.66, "bader_charges_e": {"C1": -0.29, "C3": -0.29, "C4": -0.08, "C6": -0.06, "C8": -0.59, "O10": -0.89}, "work_function_eV": {"clean": 5.2, "with_it": 4.8}, "d_band_centre_of_the_bonded_atoms_when_clean_eV": -1.38, "largest_move_of_a_slab_atom_Å": 0.13, "wavenumbers_cm-1": "1464i 173 230 271 283 327 358 371 419 457 475 495 529 567 656 676 774 843 930 1005 1046 1072 1118 1180 1243 1324 1412 2964 3036 3051", "structure_Å": "C1 0.00 0.00 1.35; H2 0.62 0.02 2.26; C3 -1.42 -0.03 1.42; C4 -2.48 -0.65 2.13; H5 -2.33 -1.39 2.93; C6 -3.78 -0.01 1.97; H7 -4.62 -0.34 2.59; C8 -3.84 1.22 1.23; H9 -5.16 1.59 1.41; O10 -6.49 1.33 1.42; Ru(s) 0.53 1.26 -0.27; Ru(s) 0.59 -1.37 -0.22; Ru(s) -2.08 1.37 0.06; Ru(s) -2.07 -1.51 0.07; Ru(s) -4.30 -0.14 -0.30; Ru(s) -4.31 2.69 -0.23; Ru(s) -6.97 2.71 0.08; Ru(s) -6.89 -0.10 0.10"}}, "run_times": ["a search for a fragment's poses with the learned potential PET-MAD (65 atoms): 348 s on 16 vCPUs (AMD EPYC).", "a search for a step's saddles with the learned potential PET-MAD (66 atoms): 1,446 s on 16 vCPUs (Intel Xeon).", "rev-vdW-DF2 search for a saddle and its ends in our DFT code, with the learned potential PET-MAD choosing the steps, 2 runs (66 atoms): 246 to 1,173 s each on 16 vCPUs (AMD EPYC, Intel Xeon).", "rev-vdW-DF2 relaxation of a slab in our DFT code (56 atoms): 27 s on 16 vCPUs (AMD EPYC).", "rev-vdW-DF2 single point on a slab in our DFT code, with a search for lower electronic states, 3 runs (56 to 66 atoms): 19 to 520 s each on 16 vCPUs (AMD EPYC, Intel Xeon).", "r²SCAN+rVV10 single point on a slab in our DFT code, with a search for lower electronic states, 2 runs (56 to 66 atoms): 134 to 214 s each on 16 vCPUs (AMD EPYC).", "optB88-vdW single point on a slab in our DFT code, with a search for lower electronic states, 2 runs (56 to 66 atoms): 45 to 71 s each on 16 vCPUs (AMD EPYC, Intel Xeon).", "RPBE single point on a slab in our DFT code, with a search for lower electronic states, 2 runs (56 to 66 atoms): 65 to 115 s each on 16 vCPUs (Intel Xeon).", "searches for saddles and their ends with a learned potential, and not DFT (66 atoms): 16 s on one shared H100.", "rev-vdW-DF2 force constants of an adsorbate by finite differences in our DFT code, 2 runs (66 atoms): 303 to 846 s each on 16 vCPUs (AMD EPYC)."]}